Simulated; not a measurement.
{"property": "core-level binding energies and their shifts (XPS)", "surface": "bare Ru(0001)", "species": "Ta(NMe2)5 (pentakis(dimethylamido)tantalum), after a reaction on the surface. It is split into C8H24N4Ta (bonded to the surface's Ru) and C2H6N (bonded to the surface's Ru). Within the adsorbate 1 Ta–N bond opened.", "series": ["Core levels of the products of the adsorption of compounds of Ta on bare Ru(0001), changing the ligands", "Core levels of the products of the adsorption of Ta(NMe2)5 on the close-packed faces of bare metals, changing the metal", "Core levels of the products of the adsorption of Ta(NMe2)5 on the metals, nitrides and oxides that meet in selective deposition, changing the surface", "Core levels of the products of the adsorption of Ta(NMe2)5 on Ru(0001), changing how the surface is ended"], "slab": "The slab was cut from the bulk crystal, with 4 atomic layers. The lowest 2 are held at the bulk's places. Here its cell has 64 Ru, Ta, 10 C, 5 N and 30 H in all, on 1.01 nm², which makes 0.99 of the added species per nm².", "definition": "A binding energy is the energy that takes one electron out of that atom's core shell, with the other electrons relaxed and the nuclei held, as in the main line of an X-ray photoelectron spectrum (XPS). It counts from the Fermi level. For a shift from a gas, the clean face's work function is added. A shift is this line less the other, so that a positive one is a higher binding energy. Its initial-state part is the change in the depth of the shell's Kohn–Sham level without a hole, and its final-state part is the rest, which is negative where the hole is better screened. Satellites, multiplets and vibrations are left out.", "method": "Plane-wave PAW DFT in VASP 6.6.1, in r²SCAN, RPBE and PBEsol, all on that one structure, with a cutoff of 450 eV, real-space projectors, Gaussian smearing of 0.15 eV, a shifted 3×3 mesh, and the Coulomb kernel cut off across the vacuum. The PAW files are Ru, Ta_pv, C, N_GW and H. Each energy is the difference of two self-consistent total energies, with and without the hole (ΔSCF). The hole is spherical and has no spin, and the rest of the core is frozen. The runs have no spin. The electron goes to the Fermi level. Our own classical correction, for a charge and its mirror image with the calculated dipole, takes out the repulsion of the hole's periodic images. Charges are Bader's, from critic2, and count the hole's own. They're only a rough guide to a shift, since a hole makes its atom's basin swell, and the border between two atoms of one element moves easily. So a species' gain of Bader electrons overstates what the hole draws from the slab, most of all where its atom is bonded to the surface. A bond here is a distance within about 0.4 Å of the sum of two covalent radii.", "scale": "The calculation gives only differences, so each functional is made to match one measured line of each element, which no shift depends on: Ta 4f7/2 at 21.6 eV from the Fermi level in tantalum (as given by the X-Ray Data Booklet); N 1s at 405.52 eV in NH3 gas (as given by Jana and Herbert, 2023); C 1s at 290.84 eV in CH4 gas (as given by Wang and Chong, 2025); Ru 3d5/2 at 280 eV from the Fermi level in ruthenium (as given by the X-Ray Data Booklet).", "known_errors": "Our lab check was on faces of metals, clean and with atoms or small molecules. r²SCAN missed 19 measured shifts of the substrate's own top atoms by 0.07 eV on average, or 20% of their mean size (RPBE by 0.06 eV and PBEsol by 0.06 eV), and by 0.1 at most, and had the right sign in 15 of the 15 of 0.2 eV or more. It missed 34 binding energies by 0.20 eV on average, or 0.05% (RPBE by 0.26 eV and PBEsol by 0.27 eV), and by 0.7 at most. In a change of those from one species or surface to another it missed by 0.29 eV, or 23% of the changes' mean size. That met our own marks. It had no case like this one, with such a species on this sort of substrate, so these values' errors may be larger. A transition metal's own line in a compound is less sure: r²SCAN missed 6 measured shifts of Ti, Cr, Fe and Co between gases by 0.45 eV on average, or 18% (HSE06 by 0.30 eV). The scale of Ta is set in a metallic crystal, and carries over to other materials less well. On such scales r²SCAN's binding energies of gases were off from measurements by -0.1 to +0.1 eV for Sn, -1.2 to -0.3 eV for Ti, -1.1 to -0.3 eV for Cr, +0.3 to +0.4 eV for Fe and +0.2 to +0.9 eV for Co (at most 0.3%), and no other element was tested. A distance between such a line and another element's has that error too, and shifts between like compounds should be surer. On the molecules by which we chose the PAW files, r²SCAN's shifts differed on average from those of all-electron PySCF, whose whole core relaxes, by 0.19 eV for Ta (6%; 3 molecules; 0.07 eV in the final-state part alone), 0.04 eV for N (1%; 8 molecules; 0.02 eV in the final-state part alone), 0.05 eV for C (1%; 10 molecules; 0.03 eV in the final-state part alone) and 0.34 eV for Ru (5%; 3 molecules; 0.07 eV in the final-state part alone). In tests on Al, Cu or Ru, a line moved by 0.02 eV on average and 0.07 at most with the holes twice as far apart, at the same coverage (6 holes, in PBEsol); by 0.01 eV on average and 0.02 at most with a finer k-mesh (6 holes, in PBEsol); by 0.04 eV on average and 0.14 at most with a cutoff of 600 eV and exact projectors (6 holes, in r²SCAN). At the top of a tall species the holes' distance moved one by 0.11 eV. No thicker slab of a metal was tested. No shift of a surface species from a free molecule was checked against measurements, and such a one also has the error of the face's vacuum level. The lines are for this coverage, and include the field of the species in the other cells. In three PBEsol tests outside metals, a quarter of the coverage moved a line by 0.14 to 0.37 eV, or 14 to 27% of the species' change to the vacuum level. A line also depends on its structure: bonds 0.02 Å shorter moved one molecule's Hf 4f by 0.22 eV.", "substrate": {"about": "Its own lines are of a hole in a supercell of 96 atoms of the bulk crystal, at the slab's calculated lattice. The scales' crystals have lattices of their own, so even a pure metal's line can differ a little from the one that sets its scale.", "binding_energy_eV": {"Ru 3d5/2": {"r²SCAN": 279.99, "RPBE": 280.0, "PBEsol": 279.99}}, "clean_face's_work_function_eV": {"r²SCAN": 5.05, "RPBE": 4.87, "PBEsol": 5.17}, "work_function_with_the_species_in_r²SCAN_eV": 3.05}, "lines": [{"line": "Ta 4f7/2", "atom": "Ta1", "which_is": "Ta in C8H24N4Ta, bonded to 4 N, and to Ru of the surface", "atoms_like_it_with_itself": 1, "bond_lengths_ang": {"N": [2.05, 2.07, 2.08, 2.32], "surface Ru": [2.55]}, "height_over_the_clean_face's_outermost_heavy_atom_ang": 2.4, "binding_energy_eV": {"r²SCAN": 23.98, "RPBE": 23.75, "PBEsol": 23.67}, "shifts": [{"from": "free Ta(NMe2)5's Ta bonded to 5 N", "eV": {"r²SCAN": -0.35, "RPBE": -0.39, "PBEsol": -0.05}, "initial-state_part_in_r²SCAN_eV": 2.11, "final-state_part_in_r²SCAN_eV": -2.46}], "in_r²SCAN": {"bader_charge_without_and_with_the_hole_e": [2.12, 1.64], "species'_gain_of_bader_electrons_with_the_hole": 1.18, "correction_for_the_hole's_images_already_included_eV": 0.0}}, {"line": "N 1s", "atom": "N2", "which_is": "N in C2H6N, bonded to 2 C, and to 2 Ru of the surface", "atoms_like_it_with_itself": 1, "bond_lengths_ang": {"C": [1.46, 1.47], "surface Ru": [2.13, 2.2]}, "height_over_the_clean_face's_outermost_heavy_atom_ang": 1.8, "binding_energy_eV": {"r²SCAN": 398.52, "RPBE": 398.57, "PBEsol": 398.76}, "shifts": [{"from": "free Ta(NMe2)5's N bonded to 2 C and Ta (the mean of 5 such atoms, at 402.88 eV in r²SCAN, which lie from 402.74 to 403.32)", "eV": {"r²SCAN": 0.68, "RPBE": 0.61, "PBEsol": 0.88}, "initial-state_part_in_r²SCAN_eV": 3.11, "final-state_part_in_r²SCAN_eV": -2.43}], "in_r²SCAN": {"bader_charge_without_and_with_the_hole_e": [-1.08, -1.13], "species'_gain_of_bader_electrons_with_the_hole": 0.73, "correction_for_the_hole's_images_already_included_eV": 0.0}}, {"line": "C 1s", "atom": "C3", "which_is": "C in C2H6N, bonded to 3 H and N", "atoms_like_it_with_itself": 2, "bond_lengths_ang": {"H": [1.09, 1.1, 1.11], "N": [1.47]}, "height_over_the_clean_face's_outermost_heavy_atom_ang": 2.6, "binding_energy_eV": {"r²SCAN": 285.36, "RPBE": 285.31, "PBEsol": 285.29}, "shifts": [{"from": "free Ta(NMe2)5's C bonded to 3 H and N", "eV": {"r²SCAN": -0.27, "RPBE": -0.41, "PBEsol": -0.19}, "initial-state_part_in_r²SCAN_eV": 2.16, "final-state_part_in_r²SCAN_eV": -2.43}], "in_r²SCAN": {"bader_charge_without_and_with_the_hole_e": [0.31, -0.77], "species'_gain_of_bader_electrons_with_the_hole": 0.65, "range_of_the_like_atoms'_initial-state_shifts_from_this_one_eV": [0.0, 0.06], "correction_for_the_hole's_images_already_included_eV": -0.01}}, {"line": "N 1s", "atom": "N4", "which_is": "N in C8H24N4Ta, bonded to 2 C and Ta, and to Ru of the surface", "atoms_like_it_with_itself": 1, "bond_lengths_ang": {"C": [1.46, 1.46], "Ta": [2.32], "surface Ru": [2.15]}, "height_over_the_clean_face's_outermost_heavy_atom_ang": 2.2, "binding_energy_eV": {"r²SCAN": 398.52, "RPBE": 398.52, "PBEsol": 398.68}, "shifts": [{"from": "free Ta(NMe2)5's N bonded to 2 C and Ta (the mean of 5 such atoms, at 402.88 eV in r²SCAN, which lie from 402.74 to 403.32)", "eV": {"r²SCAN": 0.68, "RPBE": 0.56, "PBEsol": 0.8}, "initial-state_part_in_r²SCAN_eV": 2.88, "final-state_part_in_r²SCAN_eV": -2.2}], "in_r²SCAN": {"bader_charge_without_and_with_the_hole_e": [-1.17, -1.17], "species'_gain_of_bader_electrons_with_the_hole": 0.73, "correction_for_the_hole's_images_already_included_eV": -0.01}}, {"line": "N 1s", "atom": "N5", "which_is": "N in C8H24N4Ta, bonded to 2 C and Ta, and to Ru of the surface", "atoms_like_it_with_itself": 1, "bond_lengths_ang": {"C": [1.46, 1.47], "Ta": [2.08], "surface Ru": [2.25]}, "height_over_the_clean_face's_outermost_heavy_atom_ang": 2.4, "binding_energy_eV": {"r²SCAN": 398.93, "RPBE": 398.94, "PBEsol": 399.09}, "shifts": [{"from": "free Ta(NMe2)5's N bonded to 2 C and Ta (the mean of 5 such atoms, at 402.88 eV in r²SCAN, which lie from 402.74 to 403.32)", "eV": {"r²SCAN": 1.1, "RPBE": 0.98, "PBEsol": 1.21}, "initial-state_part_in_r²SCAN_eV": 3.25, "final-state_part_in_r²SCAN_eV": -2.15}], "in_r²SCAN": {"bader_charge_without_and_with_the_hole_e": [-1.21, -1.19], "species'_gain_of_bader_electrons_with_the_hole": 0.76, "correction_for_the_hole's_images_already_included_eV": -0.01}}, {"line": "N 1s", "atom": "N6", "which_is": "N in C8H24N4Ta, bonded to 2 C and Ta", "atoms_like_it_with_itself": 1, "bond_lengths_ang": {"C": [1.44, 1.44], "Ta": [2.07]}, "height_over_the_clean_face's_outermost_heavy_atom_ang": 4.3, "doubt": "With a hole in every cell the work function is under 2 eV, so the species probably draws too many electrons. In one such test, putting the holes twice as far apart cut those by 30%, and the line by 0.11 eV. The hole draws much of an electron from the slab, although it lies over 4 Å above the surface. That state may be weak in a spectrum, whose main line would then lie higher.", "binding_energy_eV": {"r²SCAN": 397.97, "RPBE": 397.98, "PBEsol": 398.13}, "shifts": [{"from": "free Ta(NMe2)5's N bonded to 2 C and Ta (the mean of 5 such atoms, at 402.88 eV in r²SCAN, which lie from 402.74 to 403.32)", "eV": {"r²SCAN": 0.13, "RPBE": 0.02, "PBEsol": 0.25}, "initial-state_part_in_r²SCAN_eV": 1.75, "final-state_part_in_r²SCAN_eV": -1.62}], "in_r²SCAN": {"bader_charge_without_and_with_the_hole_e": [-1.25, -1.19], "species'_gain_of_bader_electrons_with_the_hole": 0.84, "correction_for_the_hole's_images_already_included_eV": -0.09}}, {"line": "N 1s", "atom": "N7", "which_is": "N in C8H24N4Ta, bonded to 2 C and Ta", "atoms_like_it_with_itself": 1, "bond_lengths_ang": {"C": [1.44, 1.46], "Ta": [2.05]}, "height_over_the_clean_face's_outermost_heavy_atom_ang": 3.1, "binding_energy_eV": {"r²SCAN": 398.01, "RPBE": 398.01, "PBEsol": 398.17}, "shifts": [{"from": "free Ta(NMe2)5's N bonded to 2 C and Ta (the mean of 5 such atoms, at 402.88 eV in r²SCAN, which lie from 402.74 to 403.32)", "eV": {"r²SCAN": 0.17, "RPBE": 0.05, "PBEsol": 0.29}, "initial-state_part_in_r²SCAN_eV": 2.17, "final-state_part_in_r²SCAN_eV": -2.0}], "in_r²SCAN": {"bader_charge_without_and_with_the_hole_e": [-1.22, -1.18], "species'_gain_of_bader_electrons_with_the_hole": 0.77, "correction_for_the_hole's_images_already_included_eV": -0.02}}, {"line": "C 1s", "atom": "C8", "which_is": "C in C8H24N4Ta, bonded to 3 H and N", "atoms_like_it_with_itself": 8, "bond_lengths_ang": {"H": [1.08, 1.09, 1.1], "N": [1.47]}, "height_over_the_clean_face's_outermost_heavy_atom_ang": 3.1, "binding_energy_eV": {"r²SCAN": 285.68, "RPBE": 285.61, "PBEsol": 285.57}, "shifts": [{"from": "free Ta(NMe2)5's C bonded to 3 H and N", "eV": {"r²SCAN": 0.06, "RPBE": -0.11, "PBEsol": 0.1}, "initial-state_part_in_r²SCAN_eV": 2.11, "final-state_part_in_r²SCAN_eV": -2.05}], "in_r²SCAN": {"bader_charge_without_and_with_the_hole_e": [0.3, -0.83], "species'_gain_of_bader_electrons_with_the_hole": 0.69, "range_of_the_like_atoms'_initial-state_shifts_from_this_one_eV": [-0.26, 0.23], "correction_for_the_hole's_images_already_included_eV": -0.02}}, {"line": "Ru 3d5/2", "atom": "Ru9", "which_is": "surface Ru bonded to 9 Ru, and to N of the species", "atoms_like_it_with_itself": 4, "bond_lengths_ang": {"Ru": "2.65 to 2.77", "species N": [2.25]}, "height_over_the_clean_face's_outermost_heavy_atom_ang": 0.1, "binding_energy_eV": {"r²SCAN": 279.82, "RPBE": 279.82, "PBEsol": 279.85}, "shifts": [{"from": "the substrate's own line", "eV": {"r²SCAN": -0.18, "RPBE": -0.18, "PBEsol": -0.15}, "initial-state_part_in_r²SCAN_eV": -0.16, "final-state_part_in_r²SCAN_eV": -0.02}], "in_r²SCAN": {"bader_charge_without_and_with_the_hole_e": [0.02, -0.24], "range_of_the_like_atoms'_initial-state_shifts_from_this_one_eV": [-0.03, 0.03], "correction_for_the_hole's_images_already_included_eV": 0.0}}, {"line": "Ru 3d5/2", "atom": "Ru10", "which_is": "surface Ru bonded to H and 9 Ru", "atoms_like_it_with_itself": 1, "bond_lengths_ang": {"H": [1.97], "Ru": "2.56 to 2.74"}, "height_over_the_clean_face's_outermost_heavy_atom_ang": 0.0, "binding_energy_eV": {"r²SCAN": 279.69, "RPBE": 279.69, "PBEsol": 279.72}, "shifts": [{"from": "the substrate's own line", "eV": {"r²SCAN": -0.31, "RPBE": -0.3, "PBEsol": -0.27}, "initial-state_part_in_r²SCAN_eV": -0.27, "final-state_part_in_r²SCAN_eV": -0.04}], "in_r²SCAN": {"bader_charge_without_and_with_the_hole_e": [-0.01, -0.28], "correction_for_the_hole's_images_already_included_eV": 0.0}}, {"line": "Ru 3d5/2", "atom": "Ru11", "which_is": "surface Ru bonded to 9 Ru, and to Ta of the species", "atoms_like_it_with_itself": 1, "bond_lengths_ang": {"Ru": "2.62 to 2.77", "species Ta": [2.55]}, "height_over_the_clean_face's_outermost_heavy_atom_ang": 0.1, "binding_energy_eV": {"r²SCAN": 279.69, "RPBE": 279.68, "PBEsol": 279.68}, "shifts": [{"from": "the substrate's own line", "eV": {"r²SCAN": -0.31, "RPBE": -0.31, "PBEsol": -0.31}, "initial-state_part_in_r²SCAN_eV": -0.35, "final-state_part_in_r²SCAN_eV": 0.04}], "in_r²SCAN": {"bader_charge_without_and_with_the_hole_e": [-0.36, -0.61], "correction_for_the_hole's_images_already_included_eV": 0.0}}], "agreement_of_the_functionals": {"shifts_whose_sign_they_agree_on": 7, "shifts_whose_sign_they_disagree_on": 1, "other_shifts_within_0.1_eV_of_zero_in_one_or_more": 3, "their_mean_span": "0.19 eV, or 49% of the shifts' mean size"}, "clean_face's_top_atoms'_binding_energies_in_r²SCAN_eV": ["Ru bonded to 9 Ru, 0.0 Å deep: 279.65", "Ru bonded to 12 Ru, 2.0 Å deep: 280.16"], "structure": {"about": "In Å, with z along the outward normal. The atoms with lines are numbered, and the rest of the species and the slab's nearest atoms follow.", "cell_ang": [[10.788, 0.0, 0.0], [-5.394, 9.343, 0.0], [0.0, 0.0, 23.0]], "atoms": ["Ta1 0.00 0.00 0.00", "N2 2.69 -5.32 -0.62", "C3 3.82 -4.87 0.20", "N4 2.17 0.80 -0.18", "N5 0.33 -2.05 -0.05", "N6 0.23 0.86 1.87", "N7 -1.89 -0.30 0.73", "C8 1.54 -2.44 0.68", "Ru9 0.58 -1.81 -2.27", "Ru10 -3.45 0.54 -2.43", "Ru11 -0.77 0.61 -2.35", "C -3.21 0.02 0.26", "C -2.05 -0.93 2.04", "H -3.82 0.47 1.07", "H -3.14 0.83 -0.50", "H -3.78 -0.85 -0.11", "H -1.09 -1.23 2.46", "H -2.69 -1.82 1.97", "H -2.53 -0.24 2.75", "C 1.72 -5.94 0.27", "H 3.46 -4.35 1.11", "H 4.47 -4.14 -0.32", "H 4.44 -5.71 0.51", "H 2.19 -6.75 0.85", "H 0.87 -6.38 -0.27", "H 1.31 -5.21 0.98", "C -0.69 -3.05 0.24", "H 2.32 -1.69 0.58", "H 1.93 -3.36 0.24", "H 1.32 -2.59 1.74", "H -0.43 -4.02 -0.26", "H -1.68 -2.73 -0.09", "H -0.73 -3.28 1.31", "C 2.16 2.21 0.22", "C 3.48 0.30 0.24", "H 2.31 2.32 1.30", "H 1.23 2.71 -0.05", "H 3.00 2.77 -0.26", "H 4.29 0.90 -0.24", "H 3.64 0.42 1.32", "H 3.66 -0.74 -0.04", "C 1.29 0.49 2.78", "C -0.67 1.77 2.53", "H 1.97 -0.23 2.33", "H 1.89 1.36 3.11", "H 0.88 0.04 3.69", "H -0.96 1.40 3.53", "H -0.20 2.76 2.68", "H -1.57 1.92 1.94", "Ru 3.27 -6.41 -2.37", "Ru 4.67 -4.08 -2.45", "Ru 1.96 0.59 -2.31", "Ru -0.78 -4.12 -2.43", "Ru 0.55 -6.46 -2.44", "Ru 1.98 -4.17 -2.36", "Ru 3.27 2.92 -2.44", "Ru 4.63 0.55 -2.44", "Ru 0.58 2.92 -2.44", "Ru -3.46 -1.00 -4.47", "Ru -4.82 1.34 -4.46", "Ru -2.14 -1.79 -2.44", "Ru -2.11 1.34 -4.49", "Ru 0.59 1.33 -4.47", "Ru 3.31 -1.79 -2.44", "Ru 0.60 -3.32 -4.45", "Ru -0.75 -0.99 -4.46", "Ru 1.92 -1.00 -4.45", "Ru -4.81 -1.79 -2.44", "Ru -3.46 -4.09 -2.44"]}, "run_times": ["the ground state of a slab in VASP, in PBEsol and then RPBE and then r²SCAN (110 atoms): 2,109 s on 16 vCPUs (AMD EPYC).", "a core hole of a slab in VASP, in PBEsol and then RPBE and then r²SCAN, 11 runs (110 atoms): 1,377 to 2,588 s each on 16 vCPUs (AMD EPYC, Intel Xeon)."]}